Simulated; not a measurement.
{"formula": "MgNiGe2O6", "space_group": "C2/c", "property": "dielectric response", "method": {"name": "r²SCAN+U (U = 2.4 eV on Ni) finite displacements for the vibrations and the Born charges, by forces and Berry phases, and HSE06 perturbation theory for the electronic permittivity, at 0 K, in its magnetic order", "program": "dft", "known_error": "In our tests of this method on magnetic insulators in which HSE06 gave a value, most of them with a U, the electronic permittivity was typically 5% from the measured one (12 crystals, whose mean errors reached 10%), and the static one typically 7% (15, many measured at room temperature, whose mean errors reached 21%)."}, "notes": ["The indices and the reflectance, at normal incidence, hold well below the gap and above the vibrations, and the polarisability is by Clausius and Mossotti's relation. A single permittivity is a mean over directions, and the single index and the reflectance follow from the mean electronic permittivity. The principal indices are listed lowest first, and the birefringence is their spread.", "Tensors have x along a and y in the plane of a and b, and a Born tensor is that of the atom at its site's listed position, with a row for each direction of the field. An element's sites are numbered in the structure's order.", "The listed frequencies are harmonic, at Γ and transverse, with each degenerate set given once. Stability away from Γ wasn't calculated.", "The remaining notes are on the crystal's structure and ground state.", "In our tests on oxides of divalent Mn or Ni, the gap in r²SCAN with a U was mostly too narrow, by up to 1.8 eV.", "r²SCAN+U can choose the wrong magnetic order, or give one to a crystal that really has none."], "caution": "Some of these results are doubtful; see the notes after them.", "values": {"static_permittivity": 8.03, "electronic_permittivity": 3.4, "ionic_permittivity": 4.62, "refractive_index": 1.84, "principal_refractive_indices": [1.826, 1.844, 1.864], "birefringence": 0.039, "reflectance_below_the_gap": 0.088, "electronic_polarisability_Å3_per_formula_unit": 11.5, "static_permittivity_tensor": [[8.75, 0, -0.22], [0, 7.74, 0], [-0.22, 0, 7.59]], "electronic_permittivity_tensor": [[3.39, 0, 0.07], [0, 3.4, 0], [0.07, 0, 3.42]], "born_charges_e": [{"site": "Mg", "mean": 2.24, "tensor": [[2.26, 0, -0.06], [0, 2.16, 0], [-0.01, 0, 2.3]]}, {"site": "Ni", "mean": 2.16, "tensor": [[2.12, 0, 0.09], [0, 2.36, 0], [0.12, 0, 1.99]]}, {"site": "Ge", "mean": 3.31, "tensor": [[3.25, -0.29, 0.11], [0.07, 3.18, -0.3], [0.09, 0.27, 3.49]]}, {"site": "O1", "mean": -1.85, "tensor": [[-2.25, 0.19, -0.26], [0.09, -1.62, -0.05], [-0.27, -0.08, -1.68]]}, {"site": "O2", "mean": -1.75, "tensor": [[-1.64, 0.5, -0.19], [0.42, -1.95, 0.27], [-0.15, 0.07, -1.66]]}, {"site": "O3", "mean": -1.91, "tensor": [[-1.56, 0.08, 0.32], [0.11, -1.87, 0.51], [0.27, 0.6, -2.3]]}], "infrared_active_frequencies_cm-1": [168, 182, 186, 215, 244, 261, 266, 286, 294, 306, 314, 328, 358, 387, 397, 404, 424, 463, 478, 549, 602, 693, 722, 740, 778, 837, 840], "permittivity_that_each_adds": [0.11, 0.03, 0.02, 0.23, 0.29, 0.79, 0.02, 0.02, 0.16, 0.0, 0.1, 0.01, 0.18, 0.12, 0.82, 0.48, 0.02, 0.26, 0.01, 0.23, 0.05, 0.18, 0.08, 0.27, 0.02, 0.05, 0.08], "other_optical_frequencies_cm-1": [120, 120, 164, 167, 178, 204, 207, 222, 258, 267, 288, 302, 309, 330, 354, 367, 397, 413, 414, 457, 469, 482, 576, 592, 693, 712, 774, 786, 826, 839], "highest_polar_longitudinal_frequency_cm-1": 890}, "structure": {"cell": {"a": 9.601, "b": 8.891, "c": 5.153, "beta": 100.7}, "sites": [["Mg", "4e", 0, 0.2328, 0.25], ["Ni", "4e", 0, 0.5913, 0.25], ["Ge", "8f", 0.199, 0.0947, 0.7936], ["O", "8f", 0.1162, 0.4095, 0.1306], ["O", "8f", 0.1173, 0.2439, 0.6186], ["O", "8f", 0.1383, 0.0704, 0.1017]], "relaxed_in": "r²SCAN+U (U = 2.4 eV on Ni)", "starting_structure": "a calculated one from the Materials Project"}, "ground_state": {"method": "r²SCAN+U", "program": "dft", "energy_above_hull_meV_per_atom": 13, "magnetic_order": "antiferromagnetic"}, "notes_on_the_results": {"notes": ["Those differ slightly, which adds to the error of any difference between the runs, and can by itself fail a check.", "Perturbation theory here doesn't take r²SCAN with spin, so the electronic permittivity is HSE06's, on the same structure. The field's k-mesh was a little too coarse. So HSE06's response is corrected by half of the change that PBEsol+U shows from that mesh to a converged one, since HSE06's electronic permittivity changed by about that share in our tests. Uncorrected, the mean electronic permittivity is 3.37.", "Of the 4.62 that the ions add to the mean permittivity, 0.82 comes from the vibration at 397 cm⁻¹ (kinetic energy 80% O), 0.79 from that at 261 cm⁻¹ (58% O, 18% Ni and 18% Ge) and 0.48 from that at 404 cm⁻¹ (81% O). The lowest vibration that adds 0.1 or more is at 168 cm⁻¹ (52% Ni, 29% Ge and 17% O), and adds 0.11. The polar vibrations' mean frequency, weighted by what each adds and taken over inverse squares, is 324 cm⁻¹.", "The lowest optical vibration's kinetic energy is 66% Ge and 20% O, and the highest one's 85% O and 15% Ge.", "The structure's symmetry forbids piezoelectricity.", "For comparison, the crystal was relaxed again and calculated wholly in PBEsol, with a U of 6.2 eV on Ni. Its volume there is 0.4% larger. Its gap on the k-mesh is then 2.39 eV. That gives a mean electronic permittivity of 3.85 and a static one of 8.79, with the lowest vibration at 112 cm⁻¹. That relaxation, and any run in PBEsol with phonons or Berry phases, count in this record's times, but not in its values."]}, "run_times": {"this_property": ["r²SCAN+U finite-difference Γ-point phonons with their ground state (40 atoms, 24 k-points, spin-polarised): 8.7 min on 16 vCPUs (AMD EPYC).", "r²SCAN+U single point with Berry-phase polarisation, 31 runs (40 atoms, 45 k-points, spin-polarised): 12 s to 2.2 min each on 16 vCPUs, summing to 27 min.", "HSE06 single point (40 atoms, 6 k-points, spin-polarised): 25 s on 16 vCPUs (AMD EPYC).", "HSE06 DFPT permittivity and Born charges with their ground state (40 atoms, 6 k-points, spin-polarised): 44 min on 32 vCPUs (Intel Xeon).", "PBEsol+U single point, 2 runs (40 atoms, spin-polarised): 37 s (24 k-points) and 59 s (96 k-points) on 4 vCPUs.", "PBEsol+U single point (40 atoms, 96 k-points, spin-polarised): 29 s on 16 vCPUs (AMD EPYC).", "PBEsol+U single point with band energies, 2 runs (40 atoms, 96 k-points, spin-polarised): 32 s (bands at 5 k-points) and 92 s (bands at 46 k-points) on 16 vCPUs (Intel Xeon).", "PBEsol+U DFPT permittivity and Born charges with their ground state (40 atoms, 6 k-points, spin-polarised): 4.4 min on 16 vCPUs (Intel Xeon).", "PBEsol+U DFPT permittivity and Born charges with their ground state (40 atoms, 45 k-points, further k-points of its own for the field's response, spin-polarised): 3.7 min on 16 vCPUs (Intel Xeon).", "PBEsol+U relaxation (40 atoms, 24 k-points, spin-polarised, 5 steps): 4.4 min on 4 vCPUs (AMD EPYC 7R43).", "PBEsol+U single point with band energies, 2 runs (40 atoms, 96 k-points, spin-polarised): 80 s (bands at 5 k-points) and 2.3 min (bands at 46 k-points) on 4 vCPUs (Intel Xeon 6975P-C).", "PBEsol+U DFPT Γ-point phonons, permittivity and Born charges with their ground state (40 atoms, 45 k-points, further k-points of its own for the field's response, spin-polarised): 8.0 min on 16 vCPUs (AMD EPYC).", "Together these used 39 vCPU-hours."]}}